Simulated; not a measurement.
{"formula": "FeGe2", "space_group": "I4/mcm", "property": "relaxed structure and ground state", "method": {"name": "rVV10", "program": "VASP 6.6.1", "in_general": "The crystal is relaxed with density functional theory in VASP, a plane-wave PAW code, using rVV10, a nonlocal van der Waals functional, with spin. DFT starts from a learned potential's guess (PET-MAD or PET-OMat) where that lies near the starting structure, and from the starting structure too where the guess goes far. A few collinear magnetic orders are tried wherever a moment survives, and the relaxation keeps the starting symmetry unless such an order lowers it. All this is at 0 K, for perfectly ordered crystals, without zero-point energy, spin–orbit coupling or a Hubbard U. VASP gives the energies, forces and stresses, and our own optimiser moves the atoms and the cell, with the stress corrected for the finite cutoff.", "caveats": ["This functional's exchange is a GGA's, which makes a magnetic insulator's gap far too narrow, or closes it. In our test rev-vdW-DF2 gave NiCl₂ 1.0 eV, where HSE06 gave 4.2."]}, "notes": ["This functional's exchange is a GGA's, which makes a magnetic insulator's gap far too narrow, or closes it. In our test rev-vdW-DF2 gave NiCl₂ 1.0 eV, where HSE06 gave 4.2."], "values": {"volume_Å3_per_atom": 14.81, "density_g_per_cm3": 7.52, "formation_energy_eV_per_atom": 0.011, "band_gap_eV": 0.0, "magnetic_order": "antiferromagnetic", "net_spin_moment_μB_per_formula_unit": 0.0, "largest_atomic_spin_moment_μB": 1.42}, "structure": {"cell": {"a": 5.969, "c": 4.987}, "sites": [["Fe", "4a", 0, 0, 0.25], ["Ge", "8h", 0.1563, 0.6563, 0]], "relaxed_in": "rVV10", "starting_structure": "a calculated one from the Materials Project", "before_relaxation": {"space_group": "I4/mcm", "cell": {"a": 5.919, "c": 4.903}, "sites": [["Fe", "4a", 0, 0, 0.25], ["Ge", "8h", 0.1549, 0.6549, 0]]}}, "notes_on_the_results": {"notes": ["Relaxed FeGe₂: space group I4/mcm, 6 atoms in the primitive cell, 14.81 Å³ per atom, 7.52 g/cm³", "Neighbours: Fe has 2 Fe at 2.49 Å and 8 Ge at 2.58 Å. Ge has 4 Fe at 2.58 Å and 3 Ge (1 at 2.64 and 2 at 2.95 Å).", "Formation energy: 0.011 eV per atom, from ferromagnetic bcc Fe (space group Im-3m) and Ge (space group Fd-3m).", "Magnetism: antiferromagnetic, with no net moment. Spins are parallel out to 2.49 Å, and opposed in half of the Fe–Fe pairs at 4.22 Å and in half at 4.90 Å. The spins form alternating (110) layers, 4.2 Å apart. The moments within atomic spheres, whose radii are about 0.4 of each atom's shortest bond and so grow with it, are Fe ±1.42; Ge ±0.03 and 0.00 μB.", "This is the lowest state found from 17 collinear starts. On the structure relaxed from parallel spins, rougher runs with fewer k-points give the states these energies in meV per Fe, by the share of Fe–Fe pairs that are opposed: this order (none at 2.50 Å, half at 4.22 Å and all at 5.96 Å), −18.9; none at 2.50 Å, all at 4.22 Å and none at 5.96 Å, −16.0; none at 2.50 Å, 3/4 at 4.22 Å and half at 5.96 Å, −15.1; none at 2.50 Å, half at 4.22 Å and half at 5.96 Å, −10.5; parallel, 0; all at 2.50 Å, all at 4.22 Å and none at 5.96 Å, +139. With each relaxed and with the full k-points, this state lies 16.5 meV per Fe below parallel spins. The list leaves out further states, from +48 up.", "Band gap (rVV10): none, so it is a metal. The density of states at the Fermi level, averaged over about 0.1 eV, is 0.33 per eV per atom."]}, "run_times": {"this_calculation": ["VASP, rVV10 single point, 18 runs: from 44 s (6 atoms, 45 k-points, spin-polarised, light settings) to 7.0 min (12 atoms, 128 k-points, spin-polarised, light settings) on 16 vCPUs, summing to 50 min.", "VASP, rVV10 single point, 4 runs (24 atoms, 64 k-points, spin-polarised, light settings): 3.3 to 6.7 min each on 32 vCPUs, summing to 19 min.", "The learned potential PET-OMat, finite-difference Hessian to precondition DFT's relaxation, 5 runs: from 7 s (6 atoms) to 10 s (12 atoms) on 4 vCPUs (Intel Xeon), summing to 40 s.", "VASP, rVV10 relaxation, 5 runs (spin-polarised): from 3.6 min (6 atoms, 6×6×6 k-mesh, 4 steps) to 19 min (12 atoms, 256 k-points, 3 steps) on 16 vCPUs, summing to 40 min.", "VASP, rVV10 single point with band energies (12 atoms, 256 k-points, bands at 133 k-points, spin-polarised): 19 min on 16 vCPUs (Intel Xeon).", "Together these used 39 vCPU-hours."]}}